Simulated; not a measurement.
{"formula": "Au3In0.5Sc0.5", "space_group": "Pmmn", "property": "random alloy", "of": {"alloy": "Au3In1-xScx", "x": 0.5}, "method": {"name": "r²SCAN on a special quasirandom cell of 64 atoms, at 0 K and without the entropy of mixing", "program": "The DFT code, and icet 4.0 for the arrangement", "known_error": "We have no test on such alloys, and in our tests on six alloys of two metals, the mixing energy missed the measured or fitted one by 17 meV per atom on average, and by 48 in Cu–Au."}, "notes": ["Neither end member was found to have moments, and the cell was calculated without spin.", "The distances are means over each shared site's 12 nearest atoms."], "values": {"mixing_energy_meV_per_atom": 6.1, "interaction_parameter_eV_per_shared_site": 0.097, "formation_energy_eV_per_atom": -0.405, "density_g_per_cm3": 15.33, "volume_Å3_per_atom": 18.17, "volume_above_vegards_law_percent": 0.0, "mean_nearest_neighbour_distances_Å": {"Au–In": 2.96, "Au–Sc": 2.93}}, "structure": {"origin_choice": 2, "cell": {"a": 4.871, "b": 5.88, "c": 5.074}, "sites": [["Au", "2a", 0.25, 0.25, 0.1561], ["Au", "4e", 0.25, 0.0013, 0.6613], [{"In": 0.5, "Sc": 0.5}, "2b", 0.25, 0.75, 0.1603]], "relaxed_in": "r²SCAN", "starting_structure": "one between the relaxed Au3In and ScAu3, both begun in the structure of Au3In, which is a measured one from the Crystallography Open Database"}, "ground_state": {"method": "r²SCAN", "program": "dft", "energy_above_hull_meV_per_atom": 29}, "notes_on_the_results": {"notes": ["Among measured and predicted phases the hull is of ScAu4 (I4/m), Au10In3 (P6_3/m) and AuIn (Cmcm), and lies 23 meV per atom below the end members in this structure, from which the mixing energy is taken.", "The mixing energy takes the end members on the cell's own k-points, and would be 5.7 meV per atom with them on their usual meshes. In our tests on small cells of metals, the k-points left errors of up to 4 meV per atom in the mixing energy.", "The structure is the supercell's average, in Au3In's symmetry, and the atoms lie up to 0.08 Å from its sites. A learned potential took the relaxation's first steps, and DFT finished it.", "The formation energy is relative to fcc Au, tetragonal In and hcp Sc (ferromagnetic in r²SCAN, unlike the real metal; the moments lower it by about 40 meV per atom).", "Another structure of this formula, one from Alexandria in space group C2/m, lies 1 meV per atom above the crystal, which counts as a tie, and has nearly the same volume."]}, "run_times": {"this_property": ["r²SCAN single point, 17 runs (8 atoms): from 7 s (216 k-points, light settings) to 1.9 min (960 k-points) on 4 vCPUs, summing to 11 min.", "r²SCAN single point, 4 runs (16 atoms, spin-polarised, light settings): from 11 s (108 k-points) to 39 s (5×5×5 k-mesh) on 16 vCPUs, summing to 82 s.", "r²SCAN single point (64 atoms, 120 k-points): 18 min on 32 vCPUs (AMD EPYC).", "r²SCAN relaxation, 3 runs: from 83 s (8 atoms, 256 k-points, 6 steps) to 77 min (64 atoms, 48 k-points, 6 steps) on 16 vCPUs, summing to 81 min.", "r²SCAN relaxation, 2 runs (8 atoms, 96 k-points): 10 s (2 steps) and 25 s (6 steps) on 4 vCPUs (AMD EPYC).", "r²SCAN single point with band energies, 2 runs (8 atoms, 300 k-points, bands at 270 k-points): 9 s each on 16 vCPUs (AMD EPYC).", "r²SCAN single point with density of states (8 atoms, 128 k-points, 1,024-point k-mesh for the density of states): 21 s on 4 vCPUs (AMD EPYC).", "r²SCAN+SOC single point with density of states (8 atoms, 128 k-points, 1,024-point k-mesh for the density of states): 63 s on 16 vCPUs (AMD EPYC).", "The learned potential PET-MAD, first guess at the structure, which DFT may not use (8 atoms): 13 s on 4 vCPUs (Intel Xeon).", "The learned potential PET-MAD, relaxations of the shaken end members, with the choice of their supercell (64 atoms): 27 s on 4 vCPUs (Intel Xeon).", "icet and the learned potential PET-MAD, search for a special quasirandom structure, and its relaxation to start DFT from (64 atoms): 36 s on 4 vCPUs (Intel Xeon).", "Together these used 33 vCPU-hours.", "Of these, the runs added for a random alloy's supercell used 32 vCPU-hours.", "Its runs, timed or not, include those on its pure end members."]}}